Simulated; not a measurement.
{"formula": "C10H5F3N4S", "space_group": "P-1", "property": "Bader charges", "method": {"name": "r²SCAN+rVV10, with Bader's analysis of the density", "program": "our DFT code", "known_error": "In our tests on over 100 crystals, our DFT code's and VASP's mean charges of an element differed by 0.01 e in the median, and by about 0.3 e at most, in perchlorates, where our DFT code's match a calculation with all the electrons."}, "notes": ["Sites are numbered by element in the order of the structure's list, and are given only where an element's atoms differ by 0.05 e or more.", "A Bader charge is not an oxidation state: in a salt it's usually smaller, and in an alloy it also counts how the atoms share the space.", "Our own script averages the atoms' charges, and gives any maximum of the density on a bond between two like atoms of a non-metal or metalloid to those atoms.", "The remaining notes are on the crystal's structure and ground state.", "In a crystal of molecules, the gap in r²SCAN+rVV10 was typically 35 to 45% narrower than by G₀W₀ in our tests."], "structure": {"cell": {"a": 7.059, "b": 7.776, "c": 9.65, "alpha": 109.05, "beta": 88.63, "gamma": 100.98}, "sites": [["C", "2i", 0.0037, 0.3493, 0.2126], ["C", "2i", 0.0009, 0.7742, 0.0528], ["C", "2i", 0.0849, 0.6759, 0.9217], ["C", "2i", 0.1687, 0.1599, 0.9605], ["C", "2i", 0.1685, 0.2817, 0.2256], ["C", "2i", 0.1928, 0.8801, 0.4917], ["C", "2i", 0.2392, 0.7476, 0.1915], ["C", "2i", 0.2484, 0.1841, 0.0952], ["C", "2i", 0.2495, 0.3098, 0.3651], ["C", "2i", 0.2571, 0.6096, 0.942], ["H", "2i", 0.0479, 0.7985, 0.4611], ["H", "2i", 0.1965, 0.0249, 0.5048], ["H", "2i", 0.2441, 0.8697, 0.5935], ["H", "2i", 0.3019, 0.4633, 0.7261], ["H", "2i", 0.4592, 0.4568, 0.861], ["N", "2i", 0.0778, 0.8097, 0.1882], ["N", "2i", 0.3084, 0.3355, 0.4824], ["N", "2i", 0.3307, 0.6498, 0.0774], ["N", "2i", 0.3473, 0.5069, 0.8326], ["S", "2i", 0.3581, 0.7847, 0.3574], ["F", "2i", 0.071, 0.5593, 0.6629], ["F", "2i", 0.2487, 0.0655, 0.8403], ["F", "2i", 0.4005, 0.1107, 0.1044]], "relaxed_in": "r²SCAN+rVV10", "starting_structure": "a measured one from the Crystallography Open Database"}, "values": {"mean_charges_e": {"C": 0.57, "H": 0.25, "N": -1.28, "S": 0.19, "F": -0.67}, "charges_of_unlike_sites_e": {"C1": 0.58, "C2": 0.59, "C3": 0.04, "C4": 0.62, "C5": 0.18, "C6": -0.14, "C7": 1.02, "C8": 0.63, "C9": 0.97, "C10": 1.22, "H1": 0.08, "H2": 0.09, "H3": 0.07, "H4": 0.5, "H5": 0.5, "N1": -1.26, "N2": -1.25, "N3": -1.31, "N4": -1.31}, "mean_basin_volumes_Å3": {"C": 8.1, "H": 4.7, "N": 16.8, "S": 25.2, "F": 14.9}}, "ground_state": {"method": "r²SCAN+rVV10", "program": "our DFT code", "energy_above_hull_meV_per_atom": 296, "magnetic_order": "none"}, "notes_on_the_results": {"notes": ["The remaining notes are on the crystal's structure and ground state.", "Its volume ends 8% smaller than in the measured structure from which it began. The calculation leaves out thermal and zero-point expansion."]}, "run_times": {"this_property": ["Our DFT code, r²SCAN+rVV10 single point with Bader charges (46 atoms, 96 k-points): 60 s on 16 vCPUs (Intel Xeon)."]}}